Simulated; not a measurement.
{"formula": "CaCu2Ge2", "space_group": "I4/mmm", "property": "surface energy and work function", "of": {"face": "(1 0 3)", "termination": "Cu, with Ge at 0.30 Å beneath it as cut"}, "method": {"name": "r²SCAN on a slab", "program": "dft", "known_error": "In our r²SCAN tests, work functions were 0.2 eV too low on average and up to 0.7 (37 faces of 16 crystals), and five elements' mean surface energies within 21% of measurement; compounds' are untested."}, "notes": ["The surface stress is rough: in our test on one face of a metal, it went from 0.8 to 1.9 N/m with the mesh and the thickness.", "The slab is bare and stoichiometric. A learned potential (PET-OMat) chose its cut and starting positions, from which r²SCAN relaxed it. A reconstruction may have been missed, and no other thickness was tried."], "values": {"surface_energy_J_per_m2": 0.94, "work_function_eV": 3.97, "tensile_surface_stress_averaged_over_directions_N_per_m": -0.3, "outer_atoms_move_out_from_slab_middle_A": {"Cu": -0.42}}, "structure": {"cell": {"a": 4.114, "c": 10.178}, "sites": [["Ca", "2a", 0, 0, 0], ["Cu", "4d", 0, 0.5, 0.25], ["Ge", "4e", 0, 0, 0.3779]], "relaxed_in": "r²SCAN", "starting_structure": "a calculated one from the Materials Project", "slab": {"atoms": 30, "thickness_A": 15.7, "surface_cell": {"a": 4.11, "b": 8.26, "gamma": 104.4}}}, "ground_state": {"method": "r²SCAN", "program": "dft", "energy_above_hull_meV_per_atom": 0, "magnetic_order": "none"}, "notes_on_the_results": {"notes": ["The cut breaks 18.2 Ca–Cu (3.27 Å), 12.2 Ca–Ge (3.16 Å), 6.1 Cu–Cu (2.91 Å), 6.1 Cu–Ge (2.43 Å) and 3.0 Ge–Ge (2.49 Å) bonds per nm², for the two new faces together."]}, "run_times": {"this_property": ["The learned potential PET-OMat, first guess at the structure, which DFT may not use (5 atoms): 8 s on 4 vCPUs (AMD EPYC).", "The learned potential PET-OMat, screening and relaxations of candidate slabs, 3 runs (at most 112 atoms): from 45 s (1 face) to 2.6 min (13 faces) on 16 vCPUs, summing to 4.3 min.", "r²SCAN relaxation in a fixed cell, 5 runs (cell with vacuum): from 38 s to 63 s (both of those: 30 atoms, 45 k-points, 4 steps) on 16 vCPUs (AMD EPYC), summing to 4.5 min.", "r²SCAN single point, 8 runs: from 24 s (10 atoms, 1,190 k-points) to 1.8 min (30 atoms, 98 k-points, cell with vacuum) on 16 vCPUs (AMD EPYC), summing to 8.2 min.", "r²SCAN single point, 2 runs (5 atoms): 45 s (3,332 k-points) and 60 s (2,450 k-points) on 4 vCPUs (AMD EPYC).", "Together these used 4.6 vCPU-hours.", "These runs were for 5 cuts of its faces together."]}}